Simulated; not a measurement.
{"material": "P-3m1 SiTe₂(10-10) on I4₁md NbP(103)", "family": "joints between two conductors", "design": {"substrate": "NbP", "film": "SiTe2", "fit": 1}, "method": "One abrupt interface between two stoichiometric slabs in vacuum, at 0 K, with the film strained to the substrate. Indices are on the axes of each space group's standard setting. Each crystal was relaxed beforehand in r²SCAN+rVV10 in VASP. The learned potential PET-MAD ranked its faces and endings, and with D3 chose the arrangement, and but for magnetic metals and some other magnets set the film's thinning and inner displacements and each slab's far face, which DFT holds as they are. r²SCAN+rVV10 in our DFT code (PAW, 480 eV, dipole correction) relaxed up to 6 Å on each side of the interface, and the same atoms of each slab alone, for up to three pairs of endings. The values are those of the pair with the highest work of separation less the cost of its two cuts, which is the potential's less what the bare slabs gain in DFT.", "check_against_measurements": {"summary": "The works were compared with published values for 30 pairs. The 6 pairs of solid elements, whose values rest on estimated surface energies, were 0.27 J/m² off (root mean square), but the 24 of a metal on a carbide, nitride or boride, mostly measured as liquid drops and then raised by 28% (the median by which the solid metals' calculated surface energies exceed their liquids' measured surface tensions), were 1.3 J/m² too high on average, and their differences hardly beat predicting none (1.15 against 1.26 J/m²). The work functions of 41 faces, nearly all of elements, were 0.31 eV off, and 0.11 eV too low on average. Works between other compounds, and the distance, are unchecked. About a fifth of the library was added after this comparison: most of its magnets, ordered alloys and semimetals, every crystal of over 24 atoms, and those with Pr, Nd or a noble gas.", "properties": {"work of separation": {"bar": "missed, with an error in a change of 1.18 J/m², against a bar of 0.45 and 1.44 for predicting no change", "least_change_taken_as_resolved": "1.45 J/m²"}, "contact potential": {"bar": "missed, with an error in a change of 0.41 eV, against a bar of 0.30 and 0.82 for predicting no change", "least_change_taken_as_resolved": "0.45 eV"}}}, "warnings": ["Nothing tests how far the two crystals would react in time, or whether this interface could be grown. Other faces, endings or oxygen contents can give very different values."], "caution": "Some of these results are doubtful; see the notes after them.", "substrate": {"formula": "NbP", "space_group": "I4_1md", "lattice_lengths_A": [3.334, 3.334, 11.399], "face": "(103)", "cells_in_the_ending": 1, "outer_planes_before_relaxing": "P, NbP at 0.6 Å, Nb at 1.3 Å, P at 2.5 Å", "on_the_relaxed_bare_face": "each element's outermost atom lies at a depth of 0.0 Å for P and 0.7 Å for Nb", "bare_work_function_eV": 4.99}, "film": {"formula": "SiTe2", "space_group": "P-3m1", "lattice_lengths_A": [3.786, 3.786, 6.783], "face": "(10-10)", "cells_in_the_ending": 1, "outer_planes_before_relaxing": "Te, Si at 1.1 Å, Te at 2.2 Å", "on_the_relaxed_bare_face": "each element's outermost atom lies at a depth of 0.0 Å for Te and 2.0 Å for Si", "note": "The lattice lengths are the unstrained crystal's, and the bare levels the strained film's.", "bare_work_function_eV": 4.55}, "fit": "3 cells of SiTe₂(10-10) on 3 of NbP(103), with [1-21-3] along [3-1-1], in 75.8 Å² and 96 atoms; the film is strained by +0.1% and −1.6% in the plane and +0.6% along its normal", "values": {"work_of_separation_J_per_m2": 0.8, "shortest_distance_across_A": 2.25, "contact_potential_eV": -0.44}, "standard_errors": {}, "definitions": {"work_of_separation_J_per_m2": "The energy to part the interface into two relaxed slabs, with the film still strained.", "shortest_distance_across_A": "The shortest distance between an atom of the substrate and one of the film.", "contact_potential_eV": "The film's work function less the substrate's, on the bare faces that join."}, "search": ["the learned potential PET-MAD, with D3's dispersion, relaxed 32 placings, and has a work of separation of 0.94 J/m² for this one", "NbP ends, before relaxing and in one cell of its face, in P, NbP at 0.6 Å, Nb at 1.3 Å, P at 2.5 Å", "SiTe₂ ends, before relaxing and in one cell of its face, in Te, Si at 1.1 Å, Te at 2.2 Å"], "other_endings": [], "bonding": "shortest distance across 2.25 Å (Si–P, the film's atom first); contacts within 1.17 times their covalent radii and 0.7 Å of both atoms' shortest: Si–P 1.3 per nm² at 2.25 Å, Te–P 2.6 per nm² at 2.54–2.84 Å, Te–Nb 6.6 per nm² at 2.71–3.08 Å, Si–Nb 1.3 per nm² at 2.88 Å", "structure": {"cell_A": [[1.667, 7.583, 0.0], [-10.003, 0.0, 0.0], [0.0, 0.0, 38.4]], "symbols": "Nb Nb P P Nb Nb P P Nb Nb P P Nb Nb P P Nb Nb P P Nb Nb P P Nb Nb P P Nb Nb P P Nb Nb P P Nb Nb P P Nb Nb P P Nb Nb P P Nb Nb P P Nb Nb P P Nb Nb P P Te Si Te Te Si Te Te Si Te Te Si Te Te Si Te Te Si Te Te Si Te Te Si Te Te Si Te Te Si Te Te Si Te Te Si Te", "substrate_atoms": 60, "positions_from_the_learned_potential_A": [[-5.0, 2.21, 6.92], [-5.0, 5.54, 7.32], [-6.67, 0.34, 6.83], [-6.67, 3.82, 7.69], [-5.0, 0.13, 8.92], [-5.0, 3.34, 9.62], [-5.0, 5.91, 9.69], [-6.67, 1.52, 10.26], [-6.67, 5.5, 11.52], [-5.0, 1.16, 12.15], [-5.0, 3.69, 12.15], [-5.01, 6.93, 12.77], [-6.66, 3.3, 14.03], [-6.66, 6.54, 14.67], [-4.99, 1.48, 14.65], [-5.02, 4.74, 15.33], [-6.66, 1.07, 16.52], [-6.76, 4.44, 17.24], [-6.69, 6.92, 17.2], [-5.03, 2.67, 17.6], [-1.67, 2.21, 6.92], [-1.67, 5.54, 7.32], [-3.33, 0.34, 6.83], [-3.33, 3.82, 7.69], [-1.67, 0.13, 8.92], [-1.67, 3.34, 9.62], [-1.67, 5.91, 9.69], [-3.34, 1.52, 10.26], [-3.33, 5.5, 11.52], [-1.67, 1.16, 12.15], [-1.67, 3.69, 12.15], [-1.67, 6.94, 12.76], [-3.34, 3.3, 14.03], [-3.35, 6.53, 14.63], [-1.67, 1.49, 14.66], [-1.69, 4.75, 15.26], [-3.32, 1.07, 16.55], [-3.33, 4.42, 17.15], [-3.36, 6.87, 17.1], [-1.6, 2.66, 17.72], [-8.33, 2.21, 6.92], [-8.33, 5.54, 7.32], [0.0, 0.34, 6.83], [0.0, 3.82, 7.69], [-8.34, 0.13, 8.92], [-8.33, 3.34, 9.62], [-8.34, 5.91, 9.69], [-0.0, 1.52, 10.26], [-0.0, 5.5, 11.52], [-8.34, 1.16, 12.15], [-8.34, 3.69, 12.15], [-8.33, 6.93, 12.77], [0.0, 3.3, 14.02], [0.0, 6.54, 14.63], [-8.34, 1.49, 14.65], [-8.31, 4.74, 15.24], [0.03, 1.1, 16.54], [0.04, 4.4, 17.02], [0.04, 6.89, 17.1], [-8.34, 2.54, 17.72], [-9.69, 0.52, 31.57], [-1.7, 1.12, 30.05], [0.12, 6.12, 29.09], [-0.7, 2.26, 27.98], [1.21, 7.32, 26.9], [-8.47, 4.88, 25.82], [-9.33, 0.92, 24.72], [-1.86, 1.02, 23.72], [0.07, 6.19, 22.52], [-0.39, 2.32, 21.56], [1.17, 7.39, 20.47], [-8.87, 4.9, 19.44], [-2.47, 3.04, 31.57], [-4.47, 3.64, 30.05], [-4.32, 1.06, 29.09], [-3.48, 4.78, 27.98], [-3.23, 2.27, 26.9], [-1.25, 7.41, 25.82], [-2.1, 3.45, 24.72], [-4.62, 3.47, 23.82], [-4.21, 1.21, 22.58], [-3.39, 4.75, 20.1], [-2.21, 2.55, 19.87], [-3.33, 0.35, 19.45], [-5.25, 5.57, 31.57], [-7.25, 6.17, 30.05], [-7.1, 3.59, 29.09], [-6.26, 7.31, 27.98], [-6.01, 4.79, 26.9], [-5.69, 2.35, 25.82], [-4.88, 5.98, 24.72], [-7.38, 6.04, 23.68], [-6.88, 3.59, 22.32], [-6.3, 7.04, 21.22], [-6.1, 4.7, 20.0], [-6.31, 1.45, 19.4]], "relaxed_positions_A": [[-5.0, 2.21, 6.92], [-5.0, 5.54, 7.32], [-6.67, 0.34, 6.83], [-6.67, 3.82, 7.69], [-5.0, 0.13, 8.92], [-5.0, 3.34, 9.62], [-5.0, 5.91, 9.69], [-6.67, 1.52, 10.26], [-6.67, 5.5, 11.52], [-5.0, 1.16, 12.15], [-5.0, 3.69, 12.15], [-5.01, 6.94, 12.77], [-6.66, 3.29, 14.04], [-6.67, 6.54, 14.68], [-4.98, 1.48, 14.65], [-5.02, 4.73, 15.33], [-6.64, 1.07, 16.52], [-6.75, 4.43, 17.26], [-6.67, 6.91, 17.2], [-5.03, 2.69, 17.61], [-1.67, 2.21, 6.92], [-1.67, 5.54, 7.32], [-3.33, 0.34, 6.83], [-3.33, 3.82, 7.69], [-1.67, 0.13, 8.92], [-1.67, 3.34, 9.62], [-1.67, 5.91, 9.69], [-3.34, 1.52, 10.26], [-3.33, 5.5, 11.52], [-1.67, 1.16, 12.15], [-1.67, 3.69, 12.15], [-1.67, 6.95, 12.76], [-3.35, 3.29, 14.04], [-3.34, 6.52, 14.64], [-1.66, 1.49, 14.67], [-1.69, 4.74, 15.26], [-3.32, 1.07, 16.55], [-3.32, 4.42, 17.17], [-3.35, 6.86, 17.11], [-1.61, 2.66, 17.74], [-8.33, 2.21, 6.92], [-8.33, 5.54, 7.32], [0.0, 0.34, 6.83], [0.0, 3.82, 7.69], [-8.34, 0.13, 8.92], [-8.33, 3.34, 9.62], [-8.34, 5.91, 9.69], [-0.0, 1.52, 10.26], [0.0, 5.5, 11.52], [-8.34, 1.16, 12.15], [-8.34, 3.69, 12.15], [-8.33, 6.94, 12.77], [0.0, 3.3, 14.03], [-0.0, 6.54, 14.63], [-8.34, 1.49, 14.66], [-8.32, 4.73, 15.26], [0.02, 1.09, 16.56], [0.03, 4.4, 17.06], [0.03, 6.88, 17.11], [-8.34, 2.53, 17.74], [-9.63, 0.5, 31.64], [-1.64, 1.1, 30.12], [0.18, 6.11, 29.16], [-0.64, 2.24, 28.05], [1.27, 7.31, 26.97], [-8.41, 4.87, 25.89], [-9.27, 0.91, 24.8], [-1.79, 1.0, 23.76], [0.14, 6.19, 22.55], [-0.39, 2.28, 21.6], [1.2, 7.36, 20.47], [-8.84, 4.86, 19.48], [-2.41, 3.03, 31.64], [-4.42, 3.63, 30.12], [-4.26, 1.05, 29.16], [-3.42, 4.77, 28.05], [-3.17, 2.25, 26.97], [-1.19, 7.39, 25.89], [-2.05, 3.44, 24.8], [-4.56, 3.47, 23.86], [-4.15, 1.23, 22.61], [-3.33, 4.77, 20.15], [-2.21, 2.53, 19.91], [-3.35, 0.33, 19.44], [-5.19, 5.56, 31.64], [-7.19, 6.16, 30.12], [-7.04, 3.58, 29.16], [-6.2, 7.3, 28.05], [-5.95, 4.78, 26.97], [-5.63, 2.34, 25.89], [-4.82, 5.96, 24.8], [-7.33, 6.01, 23.72], [-6.8, 3.59, 22.33], [-6.26, 7.05, 21.25], [-6.02, 4.73, 20.03], [-6.32, 1.41, 19.4]], "largest_force_eV_per_A": 0.02}, "notes_on_the_results": {"warnings": ["The joined cell has rearranged, moving an atom of Te in SiTe₂ by 1.4 Å, and another search could end elsewhere.", "Alone, the slab of SiTe₂ has rearranged, moving an atom of Te by 2.2 Å. Its bare levels are that slab's, and the work is measured against it."]}, "run_times": ["structure search with the learned potential PET-MAD and D3 (96 atoms): 159 s on 16 vCPUs (AMD EPYC).", "r²SCAN+rVV10 relaxation of a slab in our DFT code, 3 runs (36 to 96 atoms): 48 to 180 s each on 16 vCPUs (Intel Xeon).", "r²SCAN+rVV10 single point of a slab in our DFT code, 3 runs (36 to 96 atoms): 63 to 115 s each on 16 vCPUs (AMD EPYC, Intel Xeon)."]}